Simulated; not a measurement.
{"reaction": "Fe(CO)4(NMe3) → Fe(CO)4 + NMe3", "what": "Loss of NMe3 from tetracarbonyl(trimethylamine)iron as a neutral molecule, in the gas", "ligands": {"CO": "carbonyl", "NMe3": "trimethylamine"}, "about": "Each species is calculated as one uncharged molecule in vacuum, in its lowest form found, whatever its form in a real solid, liquid or vapour. Molecules are chosen to fill series, and some have never been made.", "series": ["Loss of L from Fe(CO)4L as a neutral molecule, in the gas"], "method": {"program": "The DFT code, in Gaussian basis sets, with all electrons and scalar relativity (X2C).", "structures": "Shapes, conformers and spins were searched with the learned potential OrbMol-v2. The lowest few of each spin were then relaxed in PBE0-D3(BJ), which also gave the harmonic vibrations. That used x2c-TZVPPall on C and H, and the energies' basis on other atoms.", "energies": "Single points on those structures, each with a search for lower electronic states, in x2c-TZVPPall (quadruple zeta from K on) with added diffuse functions, and with no counterpoise correction. Open shells are unrestricted, and so is a singlet where that lowers it. Each species has the spin that is lowest in ωB97M-V, which is the main method. ωB97M(2) is a double hybrid. Its second-order term can fail badly for a partly filled d shell, above all in the first row.", "CCSD(T)": "On restricted Hartree–Fock orbitals, in x2c-TZVPPall, plus MP2's change on going to x2c-QZVPPall with added diffuse functions. Hf to Hg instead have cc-pwCVTZ-PP and cc-pwCVQZ-PP, with core potentials. The valence is correlated, with any shells just under it, and the rest is frozen. It isn't extrapolated to a complete basis.", "thermal_terms": "An ideal gas at 1 bar, of rigid rotors with PBE0-D3(BJ)'s unscaled harmonic vibrations. The entropy of modes under about 100 cm⁻¹ is damped by Grimme's formula. Only one conformer counts, so entropies and free energies of floppy molecules are rough. All the methods share these terms, and the spin–orbit shift.", "charges_and_bond_orders": "Intrinsic charges and spin populations come from the DFT code's own form of intrinsic atomic orbitals, and bond orders are Wiberg–Mayer indices in similar orbitals.", "spin_orbit_coupling": "Only degenerate radicals' first-order lowering is counted, from their PBE0 orbitals, or for a free atom from the DFT code's built-in PBE atom."}, "check_against_measurements": "On 25 measured binding enthalpies of neutral ligands (mostly CO on transition metals, and amines and ethers on group 13), ωB97M-V is off by a mean of 13 kJ/mol (12%), and misses the marks that were set beforehand. Its changes between like molecules are 52% off, and 23 of the 27 clear ones have the right sign. The other methods' mean errors are PBE0-D3(BJ) 14% (a miss), r²SCAN-D4 17% (a miss), ωB97M(2) 27% (a miss), CCSD(T) 9.9% on 18. CCSD(T)'s leaves out 2 cases with a free Cu atom or opposed spins, withheld by a rule made after this check showed that such values can be far off.", "check_of_the_search": "Of 139 random reactions that were searched again, with 2.5 times the effort and other random starts, 0 of 263 species and 2 of 32 saddles came out over 4 kJ/mol lower. The largest fall in a barrier was 41 kJ/mol (13%). The reaction enthalpies moved by a mean of 0.1 kJ/mol (0.04%). That leaves out 1 whose repeat hadn't ended.", "doubts": ["Some of these results are doubtful; see the notes after them."], "products_less_reactants": {"enthalpy_at_298_K_kJ_per_mol": {"ωB97M-V": 102.9, "PBE0-D3(BJ)": 100.1, "r²SCAN-D4": 123.6, "ωB97M(2)": 201.4, "CCSD(T)": 155.4}, "agreement": "The 5 values agree on its sign. They span 101 kJ/mol, or 98% of ωB97M-V's.", "its_parts_kJ_per_mol": {"ωB97M-V electronic energy": 116.0, "spin–orbit shift": 0.0, "PBE0-D3(BJ) zero-point energy": -16.2, "heating to 298 K": 3.1}, "PBE0-D3(BJ)_entropy_at_298_K_J_per_mol_K": 210, "ωB97M-V_Gibbs_energy_at_1_bar_kJ_per_mol": {"298 K": 40, "500 K": -3, "700 K": -46}, "D3(BJ)_dispersion's_part_of_PBE0's_value_kJ_per_mol": 28.7}, "the_broken_bond_in_PBE0-D3(BJ)": {"ligand": "NMe3", "distances_Å": {"Fe–N": 2.119}, "bond_order": 0.29, "relaxed_force_constant_N_per_m": 118, "ligand's_intrinsic_charge_e": 0.23, "ligand's_Bader_charge_e": 0.17, "electronic_energy_to_part_the_unrelaxed_fragments_kJ_per_mol": 201, "their_relaxation_afterwards_kJ_per_mol": {"the rest": -81, "the ligand": -6}}, "ceilings_on_the_rate": {"method": "A rough ceiling, as no path was searched: the equilibrium constant, times the rate at which the two products would rejoin if every collision of hard spheres 5 Å across did so, and at most kT/h. A barrier to rejoining, a change of spin or the need to line up makes the real rate lower, perhaps by powers of ten. It's the forward rate alone, in the high-pressure limit, so a small molecule at a reactor's pressure can be far slower, and a surface far faster. The rates aren't checked against measurements, and an error of 10 kJ/mol changes one 8-fold at 300 °C. The methods share their entropies, whose error can be tenfold too, and isn't in the spread.", "200 °C": {"log10_of_the_rate_per_s": {"ωB97M-V": 9.5, "PBE0-D3(BJ)": 9.8, "r²SCAN-D4": 7.2, "ωB97M(2)": -1.4, "CCSD(T)": 3.7}, "spread_across_methods_in_powers_of_ten": 11.2, "in_ωB97M-V": {"set_by": "the products' parting", "ΔH_kJ_per_mol": 102, "log10_of_the_prefactor_of_exp(−ΔH/RT)_per_s": 20.7}}, "300 °C": {"log10_of_the_rate_per_s": {"ωB97M-V": 11.4, "PBE0-D3(BJ)": 11.7, "r²SCAN-D4": 9.5, "ωB97M(2)": 2.4, "CCSD(T)": 6.6}, "spread_across_methods_in_powers_of_ten": 9.2, "in_ωB97M-V": {"set_by": "the products' parting", "ΔH_kJ_per_mol": 101, "log10_of_the_prefactor_of_exp(−ΔH/RT)_per_s": 20.6}}, "400 °C": {"log10_of_the_rate_per_s": {"ωB97M-V": 12.8, "PBE0-D3(BJ)": 13.0, "r²SCAN-D4": 11.2, "ωB97M(2)": 5.1, "CCSD(T)": 8.7}, "spread_across_methods_in_powers_of_ten": 7.9, "in_ωB97M-V": {"set_by": "the products' parting", "ΔH_kJ_per_mol": 99, "log10_of_the_prefactor_of_exp(−ΔH/RT)_per_s": 20.5}}}, "species": [{"species": "Fe(CO)4(NMe3)", "name": "tetracarbonyl(trimethylamine)iron", "formula": "C7H9FeNO4", "spin": "singlet", "spins_tried": ["singlet", "triplet"], "starts_relaxed": {"by the learned potential": 30, "by DFT, until clearly higher": 4}, "in_PBE0-D3(BJ)": {"bonds_to_the_centre": [{"ligand": "CO", "count": 3, "distances_Å": {"Fe–C": 1.782}, "bond_order": 0.81, "relaxed_force_constant_N_per_m": 282, "ligand's_intrinsic_charge_e": -0.23}, {"ligand": "CO", "count": 1, "distances_Å": {"Fe–C": 1.756}, "bond_order": 0.91, "relaxed_force_constant_N_per_m": 332, "ligand's_intrinsic_charge_e": -0.1}, {"ligand": "NMe3", "count": 1, "distances_Å": {"Fe–N": 2.119}, "bond_order": 0.29, "relaxed_force_constant_N_per_m": 118, "ligand's_intrinsic_charge_e": 0.23}], "angles_degrees": {"C–Fe–C": [89, 90, 120, 121], "C–Fe–N": [91, 180]}, "centre's_charge_e": {"intrinsic": 0.55, "Bader": 0.77}, "dipole_moment_D": 5.14, "highest_filled_level_eV": -6.29, "orbital_gap_eV": 5.0, "zero_point_energy_kJ_per_mol": 417.6, "entropy_at_298_K_J_per_mol_K": 491, "strongest_harmonic_infrared_bands_[cm⁻¹,km/mol]": [[661, 178], [2045, 2632], [2079, 481], [2151, 351], [3029, 145]], "atoms_Å": "Fe 0.000 0.000 0.000; C -1.032 0.988 -1.066; O -1.692 1.599 -1.775; C 1.772 0.072 -0.174; O 2.910 0.094 -0.308; C -0.049 -1.292 -1.188; O -0.083 -2.131 -1.960; C -0.726 -1.105 1.195; O -1.190 -1.840 1.941; C 0.859 1.177 2.601; N 0.047 1.558 1.435; C 0.623 2.785 0.864; C -1.309 1.873 1.912; H 0.872 1.993 3.332; H 1.878 0.963 2.288; H 0.443 0.287 3.068; H 1.638 2.594 0.525; H 0.028 3.113 0.015; H 0.639 3.579 1.620; H -1.268 2.680 2.653; H -1.931 2.187 1.077; H -1.755 0.993 2.368"}}, {"species": "Fe(CO)4", "name": "tetracarbonyliron", "formula": "C4FeO4", "spin": "triplet", "⟨S²⟩_in_ωB97M-V": 2.028, "spins_tried": ["singlet", "triplet"], "electronic_energies_of_other_low_spins_over_this_one_kJ_per_mol": {"singlet": {"ωB97M-V": 43.4, "PBE0-D3(BJ)": 39.7, "r²SCAN-D4": 29.1, "ωB97M(2)": -34.8}}, "starts_relaxed": {"by the learned potential": 34, "by DFT, until clearly higher": 4}, "in_PBE0-D3(BJ)": {"bonds_to_the_centre": [{"ligand": "CO", "count": 2, "distances_Å": {"Fe–C": 1.818}, "bond_order": 0.77, "relaxed_force_constant_N_per_m": 229, "ligand's_intrinsic_charge_e": -0.17}, {"ligand": "CO", "count": 2, "distances_Å": {"Fe–C": 1.844}, "bond_order": 0.74, "relaxed_force_constant_N_per_m": 212, "ligand's_intrinsic_charge_e": -0.13}], "angles_degrees": {"C–Fe–C": [97, 99, 151]}, "centre's_charge_e": {"intrinsic": 0.59, "Bader": 0.76}, "centre's_intrinsic_spin_population": 1.63, "dipole_moment_D": 1.11, "highest_filled_level_eV": -6.86, "orbital_gap_eV": 3.75, "zero_point_energy_kJ_per_mol": 85.5, "entropy_at_298_K_J_per_mol_K": 413, "strongest_harmonic_infrared_bands_[cm⁻¹,km/mol]": [[439, 44], [526, 64], [559, 83], [2094, 1078], [2106, 2734]], "atoms_Å": "Fe 0.000 0.000 0.000; C 0.174 -1.719 -0.566; O 0.274 -2.796 -0.920; C -1.809 0.006 0.181; O -2.941 0.002 0.293; C 0.143 0.866 -1.621; O 0.186 1.359 -2.643; C 0.480 -0.215 1.768; O 0.734 -0.396 2.859"}}, {"species": "NMe3", "name": "trimethylamine", "formula": "C3H9N", "smiles": "CN(C)C", "spin": "singlet"}], "notes_on_the_results": {"doubts": ["ωB97M-V's reaction energy is 52 kJ/mol below CCSD(T)'s 168 (both electronic), so the main value is unsure.", "The reaction energy by ωB97M(2) lies 78 kJ/mol outside the range of ωB97M-V, PBE0-D3(BJ) and r²SCAN-D4. Either side may be wrong, as where one determinant describes a species badly.", "The methods disagree on the spin of Fe(CO)4: the singlet is lower in ωB97M(2). Every value is for the triplet.", "CCSD(T) is unsure for Fe(CO)4, whose T1 diagnostic is 0.046."]}, "run_times": ["search over shapes, conformers and spins, with the learned potential OrbMol-v2, 3 runs (9 to 22 atoms): 18 to 235 s each on 4 vCPUs (AMD EPYC).", "PBE0-D3(BJ) relaxations and vibrations, in the DFT code (22 atoms): 847 s on 16 vCPUs (AMD EPYC).", "single points in four functionals, with PBE0's charges and bond orders, in the DFT code (22 atoms): 398 s on 16 vCPUs (AMD EPYC).", "PBE0-D3(BJ) relaxations and vibrations, in the DFT code, 2 runs (9 to 13 atoms): 19 to 2,330 s each on 4 vCPUs (AMD EPYC).", "single points in four functionals, with PBE0's charges and bond orders, in the DFT code, 3 runs (9 to 13 atoms): 40 to 347 s each on 4 vCPUs (AMD EPYC).", "CCSD(T) in a triple-zeta basis, and MP2 in a quadruple-zeta one, in the DFT code (22 atoms): 52 s on one H200.", "CCSD(T) in a triple-zeta basis, and MP2 in a quadruple-zeta one, in the DFT code (9 atoms): 1,869 s on 16 vCPUs (AMD EPYC).", "CCSD(T) in a triple-zeta basis, and MP2 in a quadruple-zeta one, in the DFT code (13 atoms): 22 s on 8 vCPUs (AMD EPYC).", "PBE0-D3(BJ) single points of the two unrelaxed fragments, in the DFT code (9 atoms): 16 s on 8 vCPUs (AMD EPYC)."]}